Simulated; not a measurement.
{"subject": "4H-SiC with Sn on 0.781% of the C sites (3.8×10²⁰ cm⁻³)", "series": ["Dopants on 0.781% of the C sites of 4H-SiC (3.8×10²⁰ cm⁻³)", "Sn on C in 4H-SiC"], "host": {"name": "4H-SiC", "space_group": "P6_3mc", "conventional_vectors_ang": {"a": [1.539, -2.665, 0.0], "b": [-3.078, 0.0, 0.0], "c": [0.0, 0.0, -10.077]}, "about": "Its lattice was relaxed beforehand in our DFT code, with r²SCAN.", "conduction_edge_at": "M", "valence_edge_at": "Γ"}, "cell": {"about": "One neutral dopant in a periodic cell with the undoped lattice, so the dopants form an ordered array, all of them substitutional, with no pairs, clusters or compensating defects. It doesn't show whether so much can be dissolved, or how much of it would be active in a real sample. In particular, one neutral dopant can't form a negative DX centre by taking another's electron.", "formula": "Si128C127Sn", "nearest_dopants_apart_ang": 12.3, "vectors_ang": [[12.311, 0.0, 0.0], [-6.156, 10.662, 0.0], [0.0, 0.0, 20.154]]}, "structure": {"method": "r²SCAN in VASP 6.6.1 (our patched build), on a k-mesh of 3×3×3, through Γ, with our own optimiser. PBEsol first relaxed 12 starts with no symmetry in a cell of 72 atoms: the dopant on each of the 2 distinct sites, and on the best one or two, with its neighbours moved out or in, with a bond broken in either of two ways, and shaken. r²SCAN then relaxed the lowest few there, each with the symmetry that it nearly had, and the best once more with no symmetry and a bond stretched. The lowest, and up to three others that might be lower at this concentration, were then relaxed in this cell. A form with less symmetry is taken only if it's lower by about 0.03 eV. In r²SCAN, a dopant whose valence differs from the replaced atom's began with a moment, and unless one is given lost it, or was lower without it. A hybrid's own relaxation, which wasn't run, might trap a carrier that this leaves free.", "site": "C 2b, beside 4 Si (hexagonal)", "point_group": "3m", "keeps_the_site's_symmetry": true, "dopant's_move_ang": 0.01, "bonds_ang": ["Si 2.273", "Si 2.273", "Si 2.273", "Si 2.290"], "the_replaced_atom's_bonds_ang": ["Si 1.883", "Si 1.883", "Si 1.883", "Si 1.895"], "atoms_near_the_dopant_ang": ["Sn 0.000 0.000 0.000", "Si 1.849 1.068 0.778", "Si -1.849 1.068 0.778", "Si 0.000 -2.135 0.778", "Si 0.000 0.000 -2.290", "C -1.593 2.748 0.007", "C 1.583 -2.753 0.007", "C 3.176 0.005 0.007", "C 1.593 2.748 0.007", "C -3.176 0.005 0.007", "C -1.583 -2.753 0.007", "C 1.593 0.920 -2.625", "C -1.593 0.920 -2.625", "C 0.000 -1.839 -2.625", "C 1.592 0.919 2.627", "C -1.592 0.919 2.627", "C 0.000 -1.839 2.627", "Si 0.000 3.558 0.635", "Si 3.081 -1.779 0.635", "Si -3.081 -1.779 0.635", "Si -1.553 2.667 -1.899", "Si 1.533 -2.678 -1.899", "Si 3.086 0.011 -1.899", "Si 1.552 2.667 -1.899", "Si -3.086 0.011 -1.899", "Si -1.533 -2.678 -1.899", "Si 1.547 -0.893 3.176", "Si 0.000 1.787 3.176", "Si -1.548 -0.893 3.176"], "other_forms": [{"energy_over_it_eV": 0.01, "site": "C 2a, beside 4 Si (quasi-cubic)", "point_group": "3m", "keeps_the_site's_symmetry": true, "dopant's_move_ang": 0.05, "bonds_ang": ["Si 2.276", "Si 2.278", "Si 2.278", "Si 2.278"]}], "notes": ["Another site or form lies close, and the other methods might prefer it."]}, "lattice_strain": {"method": "r²SCAN in VASP 6.6.1 (our patched build): the doped cell's stress, less the undoped cell's and corrected for the plane waves' cutoff and the forces left on its atoms, over the host's stiffness. This is the strain that would free the cell, to first order, averaged over the dopant's orientations. It includes the free carriers' own effect. The bands below are at the undoped lattice, and the gap's further change is the undoped host's under this strain, in r²SCAN.", "known_error": "Against measured lattices, for 17 dopants in Si, Ge, diamond, GaAs, GaSb and two oxides, the median error in the strain over the dopants' density was 0.25 Å³, or 9%, with every sign right, which passed our check. In those oxides, Nb's in SrTiO₃ was 1% too large, and Sn's in In₂O₃ 37% too small. It has no layered host.", "mean_linear_strain_percent": 0.302, "by_axis_percent": {"across c": 0.296, "along c": 0.314}, "linear_strain_over_the_dopants'_density_ang3": 7.98, "gap's_further_change_eV": -0.005}, "bands": {"method": "Each method is a self-consistent run in VASP 6.6.1 (our patched build) on the structure above, with a Gaussian smearing of 0.08 eV and no spin–orbit coupling. Our own script unfolds its orbitals by projecting them on the host's Bloch states. A doped cell's band edge is where most of the weight of the host's edge state has gone, so the dopant's own states may lie in the gap beyond it. Where the dopant splits degenerate states, an edge or valley is the mean of those that fold onto one k-point of the cell. Changes are from the same cell with no dopant, and an edge's own shift is against the mean potential at the cores of the host's atoms beyond the dopant's neighbours. A share on an atom is that of the weight within all the atoms' spheres. Carriers count as free where over half of their orbital (or 35%, if that gives a whole number of them) lies on the host's few states nearest the edge, or nearly all on its nearest dozen, and the edge itself holds some. Two filled orbitals that share one such state evenly count as one. The plane waves reach 430 eV, with the PAW files C_GW, Si_GW and Sn_d. The array folds host states near the conduction edge onto each other, and the dopant's self-consistent potential mixes them. The scattering potential is the root-mean-square matrix element between those that first become nearly level, about 0.00 eV from the edge and 1.18 Å⁻¹ apart, times the cell's volume. Where a second band is nearly level at the same wavevector, the mean includes the element with it too, which may be zero by symmetry. In the Born approximation the rate of scattering between them goes as its square. It isn't a mobility, and says nothing of scattering between other states. It's left out where the dopant mixes them strongly with further levels. Levels are from the doped cell's valence edge, and their ranges are over the k-points that were run. The dopant's own are the states with over a quarter of their weight on it, within the energies that were looked at.", "known_error": "For 11 isovalent dopants in tetrahedral hosts and In₂O₃, HSE06's change of gap, with the lattice free, always had the measured sign, and a median error of 0.02 eV, or 18% (15 to 34% in the meta-GGAs). It missed our check on the differences between one host's dopants. In our tests on F in ZnO and Al in Si, a cutoff of 620 eV with finer grids moved the meta-GGAs' change of gap, Fermi level and mass by at most 1%. For Al in 54 atoms of Si, a finer k-mesh moved HSE06's by 3%, 1% and under 1%. The array's shape matters. For 147 dopants in two shapes of cell, scaled to one concentration, r²SCAN's change of gap differed by a median of 0.012 eV (28% of it), and for one in ten by over 0.04 eV, or more than its own size.", "r²SCAN, a meta-GGA": {"k_mesh": "3×3×3, through Γ", "spin": "It was run without spin.", "outcome": "It gives no free carriers.", "undoped_gap_eV": 2.605, "gap_change_eV": 0.046, "conduction_edge": {"shift_eV": -0.022, "weight_kept_percent": 95, "on_the_dopant_percent": 1.6, "split_between": [{"shift_eV": -0.101, "weight_percent": 30}, {"shift_eV": 0.014, "weight_percent": 66}]}, "valence_edge": {"shift_eV": -0.068, "weight_kept_percent": 90, "on_the_dopant_percent": 0.6, "split_between": [{"shift_eV": -0.056, "weight_percent": 86}, {"shift_eV": 0.96, "weight_percent": 8}]}, "gap_between_the_cell's_filled_and_empty_bands_at_the_k_points_run_eV": 1.544, "conduction_band_at_the_level_that_one_electron_for_each_dopant_would_reach": {"slope_over_the_undoped_band's": 0.98, "at_each_pair_of_k_points": [0.96, 0.96, 0.99, 1.0], "with_only_the_seven_nearest_put_down_to_the_array": 0.98, "with_the_array's_own_slowing": 1.01, "weight_kept_percent": 81, "on_the_dopant_percent": 2.4, "mostly_in_its_shell": "p", "on_the_replaced_atom_when_undoped_percent": 0.1}, "scattering_potential_for_electrons_eV_ang3": 99.0, "impurity_bands_in_the_gap": [{"mean_eV": 0.71, "range_eV": [0.51, 1.03], "filled_percent": 100, "on_the_dopant_percent": 32, "on_its_neighbours_percent": 20, "can_hold_electrons": 6}], "dopant's_own_levels": [{"shell": "p", "lies": "in the gap", "mean_eV": 0.71, "range_eV": [0.51, 1.03], "filled_percent": 100, "on_the_dopant_percent": 32}], "energies_looked_at_eV": [-1.2, 5.7], "notes": ["The cell's own gap is narrower than that between these edges, since other states lie between them."]}, "TASK, a meta-GGA made for band gaps": {"k_mesh": "3×3×3, through Γ", "spin": "It was run without spin.", "outcome": "It gives no free carriers.", "undoped_gap_eV": 2.955, "gap_change_eV": 0.043, "conduction_edge": {"shift_eV": -0.027, "weight_kept_percent": 95, "on_the_dopant_percent": 1.6, "split_between": [{"shift_eV": -0.125, "weight_percent": 29}, {"shift_eV": 0.017, "weight_percent": 66}]}, "valence_edge": {"shift_eV": -0.069, "weight_kept_percent": 90, "on_the_dopant_percent": 0.6, "split_between": [{"shift_eV": -0.058, "weight_percent": 86}, {"shift_eV": 1.047, "weight_percent": 8}]}, "gap_between_the_cell's_filled_and_empty_bands_at_the_k_points_run_eV": 1.783, "conduction_band_at_the_level_that_one_electron_for_each_dopant_would_reach": {"slope_over_the_undoped_band's": 0.94, "at_each_pair_of_k_points": [0.89, 0.9, 0.95, 1.0], "with_only_the_seven_nearest_put_down_to_the_array": 0.95, "with_the_array's_own_slowing": 1.01, "weight_kept_percent": 76, "on_the_dopant_percent": 2.7, "mostly_in_its_shell": "p", "on_the_replaced_atom_when_undoped_percent": 0.2}, "scattering_potential_for_electrons_eV_ang3": 120.0, "impurity_bands_in_the_gap": [{"mean_eV": 0.79, "range_eV": [0.58, 1.12], "filled_percent": 100, "on_the_dopant_percent": 33, "on_its_neighbours_percent": 19, "can_hold_electrons": 6}], "dopant's_own_levels": [{"shell": "p", "lies": "in the gap", "mean_eV": 0.79, "range_eV": [0.58, 1.12], "filled_percent": 100, "on_the_dopant_percent": 33}], "energies_looked_at_eV": [-1.2, 6.4], "notes": ["The cell's own gap is narrower than that between these edges, since other states lie between them."]}, "LAK, a meta-GGA made for gaps and bonding": {"k_mesh": "3×3×3, through Γ", "spin": "It was run without spin.", "outcome": "It gives no free carriers.", "undoped_gap_eV": 3.008, "gap_change_eV": 0.034, "conduction_edge": {"shift_eV": -0.034, "weight_kept_percent": 93, "on_the_dopant_percent": 1.7, "split_between": [{"shift_eV": -0.146, "weight_percent": 27}, {"shift_eV": 0.013, "weight_percent": 66}]}, "valence_edge": {"shift_eV": -0.067, "weight_kept_percent": 90, "on_the_dopant_percent": 0.6, "split_between": [{"shift_eV": -0.056, "weight_percent": 86}, {"shift_eV": 1.022, "weight_percent": 8}]}, "gap_between_the_cell's_filled_and_empty_bands_at_the_k_points_run_eV": 1.841, "conduction_band_at_the_level_that_one_electron_for_each_dopant_would_reach": {"slope_over_the_undoped_band's": 0.97, "at_each_pair_of_k_points": [0.95, 0.95, 0.99, 1.0], "with_only_the_seven_nearest_put_down_to_the_array": 0.98, "with_the_array's_own_slowing": 1.02, "weight_kept_percent": 71, "on_the_dopant_percent": 3.0, "mostly_in_its_shell": "p", "on_the_replaced_atom_when_undoped_percent": 0.1}, "scattering_potential_for_electrons_eV_ang3": 140.0, "impurity_bands_in_the_gap": [{"mean_eV": 0.79, "range_eV": [0.59, 1.09], "filled_percent": 100, "on_the_dopant_percent": 34, "on_its_neighbours_percent": 20, "can_hold_electrons": 6}], "dopant's_own_levels": [{"shell": "p", "lies": "in the gap", "mean_eV": 0.79, "range_eV": [0.59, 1.09], "filled_percent": 100, "on_the_dopant_percent": 34}], "energies_looked_at_eV": [-1.2, 6.1], "notes": ["The cell's own gap is narrower than that between these edges, since other states lie between them."]}, "no_result": {"HSE06": "It wasn't run in this cell."}, "agreement": "The methods agree on the number of free carriers. At the undoped lattice the gap widens in r²SCAN, TASK and LAK."}, "run_times": ["PBEsol relaxation of a doped cell in VASP, 12 runs (72 atoms): 188 to 461 s each on 8 vCPUs (AMD EPYC, Intel Xeon).", "r²SCAN relaxation of a doped cell in VASP, 2 runs (72 atoms): 614 to 667 s each on 16 vCPUs (AMD EPYC).", "r²SCAN relaxation of a doped cell in VASP, 3 runs (72 to 256 atoms): 1,293 to 8,362 s each on 32 vCPUs (AMD EPYC).", "r²SCAN bands of the doped cell in VASP (256 atoms): 3,403 s on 32 vCPUs (AMD EPYC).", "r²SCAN bands of the undoped cell in VASP (256 atoms): 3,267 s on 32 vCPUs (Intel Xeon).", "TASK bands of the doped cell in VASP (256 atoms): 4,416 s on 32 vCPUs (AMD EPYC).", "TASK bands of the undoped cell in VASP (256 atoms): 3,277 s on 32 vCPUs (AMD EPYC).", "LAK bands of the doped cell in VASP (256 atoms): 4,246 s on 32 vCPUs (AMD EPYC).", "LAK bands of the undoped cell in VASP (256 atoms): 4,668 s on 32 vCPUs (Intel Xeon).", "r²SCAN stress of the doped cell in VASP (256 atoms): 2,538 s on 32 vCPUs (Intel Xeon).", "r²SCAN stress of the undoped cell in VASP (256 atoms): 3,316 s on 32 vCPUs (AMD EPYC)."]}